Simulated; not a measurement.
{"formula": "Ba4SrCa2", "space_group": "R-3m", "property": "electric field gradients and quadrupole couplings", "method": {"name": "r²SCAN", "program": "dft", "known_error": "In our tests on 74 crystals, 83 quadrupole couplings of various elements lay typically 10% from the measured ones, and within 25% four times in five, though small ones can be far off."}, "notes": ["The gradients are for atoms at rest. Vzz is the tensor's principal value of largest size. A coupling is the size of eQVzz/h, for the isotope's tabulated quadrupole moment Q (Stone, IAEA, INDC(NDS)-0833, 2021). A site's number counts its element's sites in the structure's order."], "caution": "Some of these results are doubtful; see the notes after them.", "structure": {"cell": {"a": 6.816, "c": 29.225}, "sites": [["Ba", "6c", 0, 0, 0.2815], ["Ba", "6c", 0, 0, 0.4314], ["Sr", "3a", 0, 0, 0], ["Ca", "6c", 0, 0, 0.1434]], "relaxed_in": "r²SCAN", "starting_structure": "a calculated one from the Alexandria database"}, "values": {"sites": {"Ba1": {"Vzz_1e21_V_per_m2": -1.57, "asymmetry": 0.0, "Vzz_axis": "along c", "isotope": "137Ba", "quadrupole_coupling_size_MHz": 8.94, "highest_NQR_line_MHz": 4.47}, "Ba2": {"Vzz_1e21_V_per_m2": 1.47, "asymmetry": 0.0, "Vzz_axis": "along c", "isotope": "137Ba", "quadrupole_coupling_size_MHz": 8.37, "highest_NQR_line_MHz": 4.18}, "Sr": {"Vzz_1e21_V_per_m2": -2.83, "asymmetry": 0.0, "isotope": "87Sr", "quadrupole_coupling_size_MHz": 20.9, "highest_NQR_line_MHz": 3.48}, "Ca": {"Vzz_1e21_V_per_m2": 0.89, "asymmetry": 0.0, "isotope": "43Ca", "quadrupole_coupling_size_MHz": 0.877, "highest_NQR_line_MHz": 0.188}}}, "ground_state": {"method": "r²SCAN", "program": "dft", "energy_above_hull_meV_per_atom": 31, "magnetic_order": "none"}, "notes_on_the_results": {"notes": ["At Sr and Ca, a coarser mesh of k-points may change the gradient by up to a quarter, or by 0.04 × 10²¹ V/m² where it is small."]}, "run_times": {"this_property": ["r²SCAN single point with electric field gradients (7 atoms, 1,323 k-points): 14 s on 16 vCPUs (Intel Xeon).", "r²SCAN single point with electric field gradients (7 atoms, 500 k-points): 17 s on 4 vCPUs (Intel Xeon).", "Together these used 4.9 vCPU-minutes."]}}